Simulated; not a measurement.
{"formula": "NiCu3", "space_group": "Cmmm", "property": "optical response and colour of a metal", "method": {"name": "r²SCAN", "program": "dft", "known_error": "In our tests on 21 metals, its reflectance near 633 nm missed the measured one by 4 percentage points in the median, but by 19 to 28 in copper, TiN and AuAl₂, and in an earlier test by 38 in VN."}, "notes": ["The spectrum is that of independent particles, without local fields or spin–orbit coupling. The free electrons' damping isn't calculated, but taken as 0.1 eV. The transitions between bands are smeared by 0.1 eV, and their lifetimes, which would smooth peaks and dips, are left out.", "A reflectance is a flat surface's at normal incidence, and the colour is that of its mirror reflection in daylight. They and ε are means over polarisations. The film is free-standing and has that mean ε, and the sunlight is AM1.5G. The sphere is far smaller than the wavelength, and a value for a range is a mean over photon energy.", "r²SCAN puts the filled d bands of Cu too high, so any transitions from them begin too low, in a true metal by some tenths of an eV.", "The lowest plasmon is taken as the first energy at which ε₁ rises through zero with an ε₂ under 2, or under 5 if that zero is sharp. The strongest peak of energy loss can lie far higher. Over 8 eV ε₁ often grazes zero, so the plasmon can be many eV wide, and another zero could have counted. Its energy hasn't been tested against measurement."], "values": {"unscreened_plasma_energy_of_free_electrons_eV": 6.05, "least_unscreened_plasma_energy_over_polarisations_eV": 5.95, "polarisation_of_plasmon_and_onset": "none, as they are those of the mean ε", "lowest_plasmon_eV": 10.58, "interband_onset_eV": null, "reflectance_percent": {"450 nm": 61, "550 nm": 65, "633 nm": 69, "650 nm": 69}, "permittivity_at_633_nm": {"ε1": -13, "ε2": 18}, "interband_ε2": {"0.5 eV": 41, "0.75 eV": 42, "1 eV": 43, "1.25 eV": 35, "1.5 eV": 28, "2 eV": 17, "3 eV": 9.1, "5 eV": 4.9}, "plasmonic_quality_−ε1/ε2_at_633_nm": 0.72, "colour_CIELAB": {"L*": 85, "a*": 1, "b*": 4, "C*": 4}, "sunlight_absorbed_by_an_opaque_piece_percent": 30, "daylight_through_a_10_nm_film_percent": 26, "width_of_hyperbolic_range_eV": 0.0, "absorption_of_a_small_sphere_in_water_um2_per_um3": {"400 to 700 nm": 19, "700 to 1350 nm": 3.7}, "mean_interband_ε2_from_800_to_2500_nm": 38}, "structure": {"cell": {"a": 5.038, "b": 7.007, "c": 2.521}, "sites": [["Ni", "2a", 0, 0, 0], ["Cu", "2b", 0.5, 0, 0], ["Cu", "4f", 0.25, 0.25, 0.5]], "relaxed_in": "r²SCAN", "starting_structure": "a calculated one from the Alexandria database"}, "ground_state": {"method": "r²SCAN", "program": "dft", "energy_above_hull_meV_per_atom": 24, "magnetic_order": "none"}, "notes_on_the_results": {"notes": ["The free electrons' plasma energy is 6.05 eV (5.9 along a, 6.2 along b and 6.0 along c). The mean ε₁ first rises through zero at 4.78 eV, but with an ε₂ of 4.1 that is too damped to count as a plasmon. With such a loss a zero counts only if its width is under a fifth of its energy, and this one's width is 1.16 eV. The lowest zero that is sharp, or has little loss, is the plasmon at 10.58 eV.", "Up to 8 eV, the mean ε₂ of the transitions between bands has a local peak of 8.9 at 5.3 eV. It is already over 1 at 0.3 eV, the lowest energy that is looked at, so no onset is given. A clear window, in which it stays under 1 just above the plasmon, is looked for only where the plasmon lies under 5 eV.", "At 633 nm, depending on the polarisation, it reflects 69% along a, 67% along b and 70% along c, a contrast of 3 points.", "Between 0.5 and 5 eV, a small sphere of it in water absorbs with its most prominent peak at 4.43 eV, where its cross-section for each volume is 87 μm² per μm³ and ε is −1.7 + 4.7i for the polarisation that absorbs most. The sphere's plasmon needs ε₁ near −3.5 and a small ε₂."]}, "run_times": {"this_property": ["r²SCAN single point with independent-particle optics (4 atoms, 1,296 k-points, 21 empty bands): 17 min on 4 vCPUs (AMD EPYC)."]}}